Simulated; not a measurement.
{"formula": "Mg2Ni3O8", "space_group": "C2/m", "property": "large polarons", "method": {"name": "r²SCAN+U (U = 2.4 eV on Ni), by Fröhlich's model and Feynman's solution of it, from the band masses, the Born charges and the vibrations at Γ", "program": "dft", "known_error": "In our tests on six simple semiconductors and halides, the electrons' coupling lay within 20% of the value that follows from measurements in five (listed by Devreese, arXiv:cond-mat/0004497) and was half of it in CuCl (whose measured phonon we took from memory), and holes, edges of d or f bands and compounds of Pb, Bi or Po weren't tested."}, "notes": ["Masses are in electron masses, at the polar phonons' energy from each band edge, and α is the Fröhlich coupling. The model leaves out short-range forces, which can trap a carrier whatever its α.", "Here k is in the reciprocal vectors of the cell that is given.", "The remaining notes are on the crystal's structure and ground state.", "In a compound of low-spin Fe, Co or Ni without moments, the gap in r²SCAN+U can be too wide as well as too narrow."], "caution": "Some of these results are doubtful; see the notes after them.", "structure": {"cell": {"a": 9.949, "b": 5.584, "c": 4.742, "beta": 108.07}, "sites": [["Mg", "4i", 0.2804, 0, 0.8562], ["Ni", "2a", 0, 0, 0], ["Ni", "4h", 0, 0.2544, 0.5], ["O", "4i", 0.103, 0, 0.402], ["O", "4i", 0.3918, 0, 0.564], ["O", "8j", 0.1122, 0.2263, 0.8911]], "relaxed_in": "r²SCAN+U (U = 2.4 eV on Ni)", "starting_structure": "a calculated one from the Alexandria database"}, "values": {"electron_frohlich_coupling": 0.924, "electron_polaron_binding_meV": 61, "electron_polaron_mass_m_e": 2.2, "hole_frohlich_coupling": 1.79, "hole_polaron_binding_meV": 120, "hole_polaron_mass_m_e": 13, "mean_longitudinal_polar_phonon_meV": 66}, "ground_state": {"method": "r²SCAN+U", "program": "dft", "energy_above_hull_meV_per_atom": 74, "magnetic_order": "none"}, "notes_on_the_results": {"notes": ["ε∞ is 7.48 and ε₀ is 11.6, and 1/ε∞ − 1/ε₀, as a mean over directions, is 0.0494. The longitudinal polar modes that screen most lie between 34 and 89 meV.", "Electrons, at a point near k = (0.07, 0.44, 0.3): the conductivity mass is 1.8, and α uses ⟨√m⟩² = 1.6. Summed over the polar modes, α is 0.92, and with a mean phonon of 65 meV the length √(ħ/2mω) is 6.0 Å. The polaron is bound by 61.2 meV, and its mass is 2.2. With the band's anisotropy, the coupling adds to the polaron's mass, to first order, as α = 1.02 would in a round band. By direction and band, the masses run from about 0.96 to 4.6 or more, so one mass stands for them only roughly. Another valley at a point near k = (0.25, 0, −0.39), 0.08 eV further from the gap, is left out.", "Holes, at a point near k = (0, 0.59, 0): the conductivity mass is 9.1, and α uses ⟨√m⟩² = 6.1. Summed over the polar modes, α is 1.79, and with a mean phonon of 66 meV the length √(ħ/2mω) is 3.1 Å. The polaron is bound by 120 meV, and its mass is 13. So heavy a carrier, with so short a length, may really be a small polaron, which this model doesn't describe. Many carriers would lie further from the edge than the band was followed, so the conductivity mass and the polaron's mass are rough.", "Each band within 0.12 eV of an edge is calculated out to 0.4 Å⁻¹ from it, and interpolated smoothly between the calculated directions. The conductivity mass is from the carriers' mean squared speed in those bands, by Boltzmann's weights. Their kT is set to two fifths of the phonons' energy, so that a parabolic band's current would be carried at that energy.", "For the coupling and the range of masses, a band is taken as a parabola in each direction, which understates α and the polaron's mass where it flattens further out. Where it doesn't reach the phonons' energy, the parabola is fitted where it comes nearest to that, and is rough. In the coupling, a split-off band counts by its Boltzmann factor at 300 K, or is left out if it's over 0.04 eV away and flat in some direction. A polaron's mass is the conductivity mass times the factor that Feynman's whole solution gives for the ellipsoid that best fits its band.", "With so narrow a calculated gap, ε∞ and a light band's mass can be far off, and the polarons' values with them.", "The remaining notes are on the crystal's structure and ground state.", "Learned potentials relaxed some other structures of this formula and put them higher, and DFT didn't calculate them, so one may still be lower."]}, "run_times": {"this_property": ["r²SCAN+U DFPT Γ-point phonons, permittivity and Born charges with their ground state (13 atoms, 189 k-points, further k-points of its own for the field's response): 65 s on 16 vCPUs (AMD EPYC).", "r²SCAN+U single point with band energies, 2 runs (13 atoms, 320 k-points): 12 s (bands at 393 k-points) and 14 s (bands at 197 k-points) on 16 vCPUs (AMD EPYC).", "r²SCAN+U single point with band energies, 5 runs (13 atoms, 320 k-points): from 17 s (bands at 1 k-point) to 21 s (bands at 20 k-points) on 4 vCPUs (AMD EPYC), summing to 98 s.", "r²SCAN+U single point with band energies, 3 runs (13 atoms, 320 k-points, bands at 10 k-points): 12 to 42 s each on 4 vCPUs (Intel Xeon), summing to 88 s.", "Together these used 37 vCPU-minutes."]}}